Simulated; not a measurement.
{"formula": "SrReF6", "space_group": "Fm-3m", "property": "magnetocrystalline anisotropy and orbital moments", "method": {"name": "r²SCAN with spin–orbit coupling, in the projected form, by second variation", "program": "dft", "known_error": "On insulators with first-row d³ or high-spin d⁵ ions in our tests, it missed the measured anisotropy by up to 0.35 meV per magnetic atom. On eight of those in the DFT code, second variation missed by up to 0.13 meV, which was half of that crystal's measured value, and gave the wrong sign for one with a tiny anisotropy. r²SCAN has no unique form for spins that can tilt. On 60 random magnets with small cells, in the DFT code but with older PAW data and coarser k-meshes, the spin–orbit part in its multicollinear form, which we trust less, differed from the projected form's by a median of 21%, and had the other sign for 6. In the projected form, second variation came within 10% of self-consistent runs for 56 of the 58 of those that had both."}, "notes": ["These values belong to the calculated collinear order, which may well not be the real one, and another order would have others.", "With so heavy an element, second variation can be a third off a self-consistent result.", "With 4d and 5d ions we have set three insulators against measurements, whose sizes are uncertain by a factor of two or three. For SrRu₂O₆ and NaOsO₃ r²SCAN gave the measured easy axis, but a smaller size, by up to about five times, or fifteen with canting left out. For (NH₄)₂ReF₆, with rubidium standing in for its ammonium, it gave about twice the size that a powder's susceptibility suggests, and the other sign.", "The anisotropy is for 0 K, and includes the dipolar energy. We haven't tested the orbital moments against measurements.", "The remaining notes are on the crystal's structure and ground state.", "With spin–orbit coupling a gap in r²SCAN is usually too narrow, so it needn't be nearer the real one than the gap without.", "The magnetic orders were compared without spin–orbit coupling, which is strong on Re, and can change which is lowest.", "r²SCAN can choose the wrong magnetic order, or give one to a crystal that really has none."], "caution": "The crystal's structure or ground state is in some doubt; see the notes after the results.", "structure": {"cell": {"a": 8.728}, "sites": [["Sr", "4a", 0, 0, 0], ["Re", "4b", 0.5, 0.5, 0.5], ["F", "24e", 0.2757, 0, 0]], "relaxed_in": "r²SCAN", "starting_structure": "a calculated one, made by putting other elements into a structure from the Materials Project or the Crystallography Open Database and relaxing it with the learned potential PET-OMat"}, "values": {"anisotropy_constant_MJ_per_m3": -0.12, "anisotropy_energy_meV_per_magnetic_atom": -0.12, "easy_plane_at_right_angles_to": "c", "direction_is_clear_of_the_known_error": false, "orbital_moments_μB": {"spins along c": {"Re": -0.194, "F": 0.007}, "spins along [110]": {"Re": -0.199, "F": 0.007}}}, "ground_state": {"method": "r²SCAN", "program": "dft", "energy_above_hull_meV_per_atom": 0, "magnetic_order": "antiferromagnetic"}, "notes_on_the_results": {"notes": ["In the calculated order, spins are opposed in 2/3 of the Re–Re pairs at 6.17 Å and in none at 8.73 Å. The real crystal's pattern can be another.", "Spin–orbit coupling is added to the collinear state by second variation. In r²SCAN the spin moments within atomic spheres are Re ±1.50, F ±0.07 μB. Without spin–orbit coupling, and on a rough k-mesh, the gap is about 2.7 eV.", "The spins come out lying in the plane at right angles to c. Along c they cost 0.120 meV per magnetic atom more, so K = −0.115 MJ/m³. Within the plane, [110] is easier than a by 0.139 meV per magnetic atom. In our tests on insulators semilocal functionals have missed by as much as this K, so which direction is easiest is in some doubt. The order has less symmetry than the crystal, and this is for the domain whose spins are reversed by the shortest step along [011] and kept by that along [110].", "In meV per magnetic atom, the energy along [110] less that along c is made of −0.110 from spin–orbit coupling in second variation and −0.010 from the dipolar fields between the atoms (without a sample's shape). Half the change in each element's spin–orbit energy is Sr +0.000, Re −0.250, F +0.002. That splits what two elements cause together equally between them, and would add up to the first part if second order were exact. Here the shares add up to −0.249, which is far from it, so they are at best a rough guide to which element causes the anisotropy.", "Orbital moments are means over a site's atoms, projected on orthogonalised (Löwdin) atomic orbitals, in second variation, and positive where parallel to the atom's spin.", "The dipolar part is summed over the spin density of the run without spin–orbit coupling. It leaves out each atom's field on itself, taking an atom to be all the points that lie nearest to it.", "In its projected form, r²SCAN sees the spin density only along the direction that is being tested, so a tilt of the spins away from that direction has no exchange field.", "By the DFT code's own check, second variation's spin–orbit part may be off even in sign, through terms of higher order in the coupling or too coarse a k-mesh.", "The finest k-mesh has 256 points, with a smearing of 0.05 eV. The directions are compared by their free energies at that smearing. The PAW data and the cutoff, of 627 eV, are the defaults of the DFT code.", "The remaining notes are on the crystal's structure and ground state.", "Without a U, the gap in r²SCAN of a compound with moments on an open d shell can be several times too narrow."]}, "run_times": {"this_property": ["r²SCAN single point (16 atoms, 32 k-points, spin-polarised): 15 s on 4 vCPUs (Intel Xeon).", "NumPy and SciPy, dipolar sum over the spin density: 13 s on 4 vCPUs (Intel Xeon).", "r²SCAN single point with force-theorem magnetic anisotropy, continued from the converged state, 2 runs (16 atoms, 32 k-points, spin-polarised): 50 s and 2.2 min (256-point k-mesh for the non-self-consistent bands) on 4 vCPUs (Intel Xeon).", "Together these used 14 vCPU-minutes."]}}